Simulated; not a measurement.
{"series": "Exchange of OMe in In(OMe)3 with a co-reactant, in the gas", "what_changes": "the co-reactant", "about": "These values are gathered from the members' own records, and the series may have further members that aren't given here. A pair of members is compared in the methods that have both. The methods disagree on it if two put it in opposite orders, each by more than any stated margin, and it's otherwise too close to tell if one is within that margin. Signs are counted likewise. A percentage is null where the mean size is within the margin. Agreement between methods doesn't show that they're right.", "quantities": [{"quantity": "the reaction's enthalpy at 298 K, in kJ/mol", "methods_and_checks": ["Single points, in Gaussian bases, on PBE0-D3(BJ) structures, with shared vibrational and spin–orbit terms. CCSD(T) is in a triple-zeta basis, with MP2's correction to quadruple zeta. A member may never have been made. The check that follows covers only the members that are marked as within it. On 30 measured exchange enthalpies (nearly all the mean, per ligand, of replacing all of a centre's halides, methyls or hydrides with HF or water), ωB97M-V is off by a mean of 5 kJ/mol (11%), and passes the marks that were set beforehand."], "members": [{"member": "HF, which leaves F on the centre and gives H–OMe", "ωB97M-V": -38.1, "PBE0-D3(BJ)": -35.8, "r²SCAN-D4": -39.4, "ωB97M(2)": -35.2, "CCSD(T)": -29.6}, {"member": "NH3, which leaves NH2 on the centre and gives H–OMe", "ωB97M-V": 8.0, "PBE0-D3(BJ)": 7.1, "r²SCAN-D4": 14.0, "ωB97M(2)": 10.9, "CCSD(T)": 8.8}, {"member": "H2O, which leaves OH on the centre and gives H–OMe", "ωB97M-V": -5.8, "PBE0-D3(BJ)": -5.0, "r²SCAN-D4": -4.5, "ωB97M(2)": -4.9, "CCSD(T)": -3.4}, {"member": "H2S, which leaves SH on the centre and gives H–OMe", "ωB97M-V": -70.2, "PBE0-D3(BJ)": -76.2, "r²SCAN-D4": -68.5, "ωB97M(2)": -67.7, "CCSD(T)": -67.8}], "agreement": {"margin": 4.0, "all methods": {"on_each_member's_sign": {"agree": 3, "disagree": 0, "too_close_to_tell": 1}, "on_each_pair's_order": {"agree": 6, "disagree": 0}}, "PBE0-D3(BJ) against ωB97M-V": {"on_each_member's_sign": {"agree": 4, "disagree": 0}, "on_each_pair's_order": {"agree": 6, "disagree": 0}, "mean_difference": -0.95, "mean_absolute_difference_as_percent_of_the_mean_size": 8.2, "mean_absolute_difference_in_changes_between_members_as_percent_of_their_mean_size": 10.0}, "r²SCAN-D4 against ωB97M-V": {"on_each_member's_sign": {"agree": 4, "disagree": 0}, "on_each_pair's_order": {"agree": 6, "disagree": 0}, "mean_difference": 1.93, "mean_absolute_difference_as_percent_of_the_mean_size": 8.4, "mean_absolute_difference_in_changes_between_members_as_percent_of_their_mean_size": 8.4}, "ωB97M(2) against ωB97M-V": {"on_each_member's_sign": {"agree": 4, "disagree": 0}, "on_each_pair's_order": {"agree": 6, "disagree": 0}, "mean_difference": 2.3, "mean_absolute_difference_as_percent_of_the_mean_size": 7.5, "mean_absolute_difference_in_changes_between_members_as_percent_of_their_mean_size": 2.4}, "CCSD(T) against ωB97M-V": {"on_each_member's_sign": {"agree": 3, "disagree": 0, "too_close_to_tell": 1}, "on_each_pair's_order": {"agree": 6, "disagree": 0}, "mean_difference": 3.53, "mean_absolute_difference_as_percent_of_the_mean_size": 11.5, "mean_absolute_difference_in_changes_between_members_as_percent_of_their_mean_size": 8.7}}}, {"quantity": "the saddle point's enthalpy over the separate reactants at 298 K, in kJ/mol", "methods_and_checks": ["Single points, in Gaussian bases, on PBE0-D3(BJ) structures, with shared vibrational and spin–orbit terms. CCSD(T) is in a triple-zeta basis, with MP2's correction to quadruple zeta. A member may never have been made. The check that follows covers only the members that are marked as within it. A check on 9 measured activation energies (of β-hydride elimination from alkyls of B, Al and Ga, and of the decay of SiH4, Si2H6 and GeH4) missed its marks, as only 5 gave a saddle in PBE0. With ωB97M-V added for such saddles, 9 of the same cases give one, and ωB97M-V is off by a mean of 10 kJ/mol (6.3%), and most on Si2H6, whose saddle lies under its products. Its changes between like molecules are 83% off, and too few are clear for a verdict. Any complex of the two reactants isn't calculated here. Where a Lewis acid meets a base such as NH3 or H2O, the barrier from their complex can be higher by 100 kJ/mol or more."], "members": [{"member": "NH3, which leaves NH2 on the centre and gives H–OMe", "note": "The saddle lies below the separate reactants, which first bind to each other. In enthalpy the saddle lies below the separate products, so parting those takes more than this barrier.", "ωB97M-V": -43.4, "PBE0-D3(BJ)": -49.8, "r²SCAN-D4": -51.1, "ωB97M(2)": -40.8, "CCSD(T)": -41.6}, {"member": "H2O, which leaves OH on the centre and gives H–OMe", "note": "The saddle lies below the separate reactants, which first bind to each other. In enthalpy the saddle lies below the separate products, so parting those takes more than this barrier.", "ωB97M-V": -55.8, "PBE0-D3(BJ)": -58.6, "r²SCAN-D4": -65.8, "ωB97M(2)": -53.5, "CCSD(T)": -52.8}, {"member": "H2S, which leaves SH on the centre and gives H–OMe", "note": "The saddle lies below the separate reactants, which first bind to each other.", "ωB97M-V": -45.0, "PBE0-D3(BJ)": -54.5, "r²SCAN-D4": -57.4, "ωB97M(2)": -44.7, "CCSD(T)": -43.7}], "agreement": {"margin": 4.0, "all methods": {"on_each_member's_sign": {"agree": 3, "disagree": 0}, "on_each_pair's_order": {"agree": 2, "disagree": 0, "too_close_to_tell": 1}}, "PBE0-D3(BJ) against ωB97M-V": {"on_each_member's_sign": {"agree": 3, "disagree": 0}, "on_each_pair's_order": {"agree": 2, "disagree": 0, "too_close_to_tell": 1}, "mean_difference": -6.23, "mean_absolute_difference_as_percent_of_the_mean_size": 13.0, "mean_absolute_difference_in_changes_between_members_as_percent_of_their_mean_size": 54.0}, "r²SCAN-D4 against ωB97M-V": {"on_each_member's_sign": {"agree": 3, "disagree": 0}, "on_each_pair's_order": {"agree": 2, "disagree": 0, "too_close_to_tell": 1}, "mean_difference": -10.0, "mean_absolute_difference_as_percent_of_the_mean_size": 20.9, "mean_absolute_difference_in_changes_between_members_as_percent_of_their_mean_size": 37.9}, "ωB97M(2) against ωB97M-V": {"on_each_member's_sign": {"agree": 3, "disagree": 0}, "on_each_pair's_order": {"agree": 2, "disagree": 0, "too_close_to_tell": 1}, "mean_difference": 1.73, "mean_absolute_difference_as_percent_of_the_mean_size": 3.6, "mean_absolute_difference_in_changes_between_members_as_percent_of_their_mean_size": 18.5}, "CCSD(T) against ωB97M-V": {"on_each_member's_sign": {"agree": 3, "disagree": 0}, "on_each_pair's_order": {"agree": 2, "disagree": 0, "too_close_to_tell": 1}, "mean_difference": 2.03, "mean_absolute_difference_as_percent_of_the_mean_size": 4.2, "mean_absolute_difference_in_changes_between_members_as_percent_of_their_mean_size": 13.7}}}]}